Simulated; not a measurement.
{"formula": "SrCa2Cu2Si2", "space_group": "R-3m", "property": "electric field gradients and quadrupole couplings", "method": {"name": "r²SCAN", "program": "dft", "known_error": "In our tests on 74 crystals, none a known magnet or with a U, 83 quadrupole couplings lay typically 10% from the measured ones, but small ones can be far off, and in four salts with nearly degenerate d orbitals Fe's Mössbauer splittings were mostly 1.6 to 3 times too large."}, "notes": ["The gradients are for atoms at rest. Vzz is the tensor's principal value of largest size. A coupling is the size of eQVzz/h, for the isotope's tabulated quadrupole moment Q (Stone, IAEA, INDC(NDS)-0833, 2021).", "The gradients are those of the magnetic state, whose order, uneven filling of the orbitals or slight distortion can give a site a gradient or an asymmetry that the structure's symmetry forbids. Where it makes a site's atoms differ, the largest is given. An NQR line leaves out the hyperfine field of that order, which would split it."], "caution": "Some of these results are doubtful; see the notes after them.", "structure": {"cell": {"a": 4.312, "c": 30.235}, "sites": [["Sr", "3a", 0, 0, 0], ["Ca", "6c", 0, 0, 0.1242], ["Cu", "6c", 0, 0, 0.4058], ["Si", "6c", 0, 0, 0.2593]], "relaxed_in": "r²SCAN", "starting_structure": "a calculated one from the Alexandria database"}, "values": {"sites": {"Sr": {"Vzz_1e21_V_per_m2": -3.57, "asymmetry": 0.0, "isotope": "87Sr", "quadrupole_coupling_size_MHz": 26.4, "highest_NQR_line_MHz": 4.39}, "Ca": {"Vzz_1e21_V_per_m2": 3.07, "asymmetry": 0.0, "isotope": "43Ca", "quadrupole_coupling_size_MHz": 3.03, "highest_NQR_line_MHz": 0.65}, "Cu": {"Vzz_1e21_V_per_m2": 8.47, "asymmetry": 0.0, "Vzz_axis": "along c", "isotope": "63Cu", "quadrupole_coupling_size_MHz": 45.0, "highest_NQR_line_MHz": 22.5}, "Si": {"Vzz_1e21_V_per_m2": 2.19, "asymmetry": 0.0}}}, "ground_state": {"method": "r²SCAN", "program": "dft", "energy_above_hull_meV_per_atom": 45, "magnetic_order": "ferromagnetic", "kind_of_order_is_decided_in_this_method": false}, "notes_on_the_results": {"notes": ["By Löwdin's projections, Cu's d orbitals hold 9.72 electrons, and dxy + dx²−y² − (dxz + dyz)/2 − dz² is −0.05, with z along the axis of Vzz. These counts move charge from anions to cations, so they compare only between sites with like neighbours, and to about 0.03 electron. A positive imbalance makes Vzz more positive, but uneven p orbitals, which aren't counted, often outweigh it.", "At Sr, Ca and Si, a coarser mesh of k-points may change the gradient by up to a quarter, or by 0.04 × 10²¹ V/m² where it is small.", "The remaining notes are on the crystal's structure and ground state.", "The magnetic order is undecided, since no order with opposed spins was tried. DFT often gives a metal weak moments that the real one lacks, so this one's may not be real."]}, "run_times": {"this_property": ["r²SCAN single point with electric field gradients, 2 runs (7 atoms, spin-polarised): 27 s (1,350 k-points) and 56 s (2,700 k-points) on 16 vCPUs (AMD EPYC).", "r²SCAN single point (7 atoms, 675 k-points, spin-polarised): 21 s on 16 vCPUs (AMD EPYC).", "Together these used 28 vCPU-minutes."]}}